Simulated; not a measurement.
{"step": "CH3CH2OH* → CH3CH2O* + H*", "face": "Pt(111)", "about": "Part of a network of reactions for the thermal atomic layer deposition of Pt on itself. The slab was cut from the crystal at rev-vdW-DF2's lattice (a = 3.954 Å), and is 6.8 Å thick, with its lowest 50% of atoms held. In rev-vdW-DF2's tests of this slab with Cl, CO and an adatom, a finer k-mesh than the energies' moved an energy of adsorption by up to 0.02 eV (1.5%), a wider cell (where the site was the same) by 0.03 eV (1.7%), and more held layers by 0.04 eV (2.7%), where the percentages are of those energies' mean size.", "method": "Plane-wave PAW DFT in our DFT code. rev-vdW-DF2 made the structures and vibrations, from starts that learned potentials proposed, and r²SCAN+rVV10, optB88-vdW and RPBE are single points on those structures. optB88-vdW is close kin to rev-vdW-DF2, so their agreement shows little, and RPBE has no dispersion, so it binds large fragments too weakly. A star marks what is adsorbed. Each fragment is alone in its cell on a clean face, where a film that grows is crowded and rough. Energies are electronic, with no zero-point energy unless they say so. The slab is Pt76, with its lowest 38 atoms held, in a cell of 1.29 nm² by 25 Å, with a dipole correction. Its k-mesh is 2×2 shifted for structures and 3×3 shifted for energies, which are extrapolated from a Gaussian smearing of 0.2 eV. Each energy had a search for lower electronic states. rev-vdW-DF2's also tested for a magnet, and the other methods have spin only where it found one. Wavenumbers are with the slab held still, so by the reduced mass the stretch of a bond to one of its atoms is too low, by up to about half where that atom is much the lighter. Reactants and products are each at their lowest found, and apart, from runs that aren't among those timed here. Free molecules and solids were relaxed in rev-vdW-DF2 too, in cells and meshes of their own, and each method has one cutoff for them and the slab. Atoms count as bonded within 1.22 times the sum of their covalent radii plus 0.1 Å, and hollows of different stacking aren't told apart.", "search": "The learned potential PET-MAD began 18 scans and 40 guesses with the bonds half made, and refined the lowest, which it also tried at 24 other places. Another learned potential climbed from 32 copies of the lowest tops. DFT tried 3 of the lowest paths, and a lower one may exist. Moves between sites and conformers are taken to be faster than the step. One calculator jumped between all these structures, which is the likely cause of any warning on its trajectory's energy.", "known_errors": ["Against 15 barriers of small molecules on Ru, Rh, Ir and NiAl, derived from measurements (three are those of functionals that match molecular beams, one of them RPBE), the mean absolute error was 0.41 eV (46% of the mean size) in rev-vdW-DF2, 0.50 (55%) in r²SCAN+rVV10, 0.35 (39%) in optB88-vdW and 0.16 (18%) in RPBE. On average rev-vdW-DF2 put the 7 from the gas 0.56 eV (77%) too low, the 5 splittings on the surface 0.29 eV (31%) too low and the 3 recombinations 0.28 eV (22%) too high. In rev-vdW-DF2, 29 differences between them of over 0.2 eV (0.87 on average) were 58% off, and 86% had the right sign. So rev-vdW-DF2 missed our pass mark (0.2 eV and 25%, with differences under 50% off and 85% right in sign). RPBE met it. Trends between faces are barely tested. No measured case had a halogen, a precursor or a large ligand, or was on Mo or a silicide.", "A random 162 steps were searched again on PET-MAD alone, about three times as hard and from another seed. In rev-vdW-DF2 its top was over 0.1 eV lower (about 14% of a typical barrier) in 24, and that much higher in 11. Only 10 of the lower ones were converged saddles that lead to the products, and those were at most 0.5 eV lower.", "As a test of the program alone, VASP made r²SCAN+rVV10 single points on the same structures for 1099 steps of smaller fragments without spin. Its barriers differed from our DFT code's by a mean 0.004 eV (0.6% of their mean size), and by at most 0.03."], "outcome": "The top is a saddle that was converged on DFT's forces, with a negative curvature along its mode. DFT relaxations from its two sides gave the structures before and after it. Those could stop at 0.05 eV/Å, so either may be a shelf and no true minimum.", "top_above_the_reactants_eV": {"rev-vdW-DF2": 0.84, "r²SCAN+rVV10": 0.86, "optB88-vdW": 0.88, "RPBE": 0.89, "range": "0.05 eV, 6% of their mean size (0.04 eV without RPBE)"}, "top_above_the_free_molecule_eV": {"rev-vdW-DF2": 0.16, "r²SCAN+rVV10": -0.01, "optB88-vdW": 0.15, "RPBE": 1.0, "range": "1.01 eV, 306% of their mean size (0.17 eV without RPBE)", "signs": "too near zero to tell"}, "reaction_energy_eV": {"rev-vdW-DF2": 0.45, "r²SCAN+rVV10": 0.22, "optB88-vdW": 0.54, "RPBE": 0.8, "range": "0.58 eV, 115% of their mean size (0.32 eV without RPBE)", "signs": "agree"}, "rates": {"about": "By transition-state theory, at kT/h over the highest in free energy of the top and the two sides, with no tunnelling, diffusion or count of equivalent paths. Where two fragments meet, a constant is per site, and is to be multiplied by both coverages. The adsorbate's atoms vibrate harmonically on a rigid slab, with imaginary modes and those under 50 cm⁻¹ raised to that, which understates the entropy of what is loosely bound.", "°C": [200, 300, 400], "forward": {"rev-vdW-DF2_zero_point_change_to_the_top_eV": -0.17, "rev-vdW-DF2_prefactor_over_the_top_at_300_°C_per_s": "1.7e+12", "log10_rate_constant_per_s": {"rev-vdW-DF2": [5.1, 6.4, 7.3], "r²SCAN+rVV10": [4.8, 6.2, 7.1], "optB88-vdW": [4.6, 6.0, 6.9], "RPBE": [4.6, 6.0, 6.9], "range": [0.5, 0.4, 0.4], "range_without_RPBE": [0.5, 0.4, 0.4]}}, "backward": {"rev-vdW-DF2_zero_point_change_to_the_top_eV": -0.02, "rev-vdW-DF2_prefactor_over_the_top_at_300_°C_per_s": "1.1e+13", "log10_rate_constant_per_s": {"rev-vdW-DF2": [9.0, 9.8, 10.3], "r²SCAN+rVV10": [6.4, 7.5, 8.4], "optB88-vdW": [9.6, 10.2, 10.7], "RPBE": [12.3, 12.5, 12.6], "range": [5.9, 5.0, 4.2], "range_without_RPBE": [3.2, 2.7, 2.3]}}, "from_the_gas": {"about": "Of an ideal gas that is trapped at every collision, and then either leaves or takes this step, on 15 sites a nm².", "collisions_per_site_and_s_at_10_Pa": [12000.0, 11000.0, 10000.0], "log10_chance_per_collision": {"rev-vdW-DF2": [-4.5, -4.4, -4.2], "r²SCAN+rVV10": [-2.7, -2.9, -2.9], "optB88-vdW": [-4.4, -4.2, -4.1], "RPBE": [-13.5, -11.7, -10.5], "range": [10.8, 8.8, 7.6], "range_without_RPBE": [1.8, 1.5, 1.3]}}}, "in_rev-vdW-DF2": {"apart": {"CH3CH2OH*": "O to 1 Pt", "CH3CH2O*": "O to 3 Pt", "H*": "H to 3 Pt"}, "along_the_path": {"before": {"eV_against_the_top_on_the_structures_mesh": -0.81, "parting_O8–H9_Å": 0.98, "bonded": "O to 1 Pt"}, "top": {"eV_against_the_top_on_the_structures_mesh": 0.0, "parting_O8–H9_Å": 1.64, "bonded": "O to 1 Pt; H to 1 Pt"}, "after": {"eV_against_the_top_on_the_structures_mesh": -0.24, "parting_O8–H9_Å": 3.17, "bonded": "O to 1 Pt; H to 1 Pt"}}, "at_the_top": {"bonds_to_the_slab_Å": {"O8–Pt(s)": [2.06], "H9–Pt(s)": [1.63]}, "own_bonds_Å": {"C1–H2": 1.1, "C1–H3": 1.1, "C1–H4": 1.1, "C1–C5": 1.52, "C5–H6": 1.12, "C5–H7": 1.11, "C5–O8": 1.42}, "bader_charge_e": -0.11, "bader_charges_e": {"C1": 0.03, "H2": 0.01, "H3": 0.01, "H4": 0.01, "C5": 0.48, "H6": 0.0, "H7": 0.01, "O8": -0.87, "H9": 0.19}, "work_function_eV": {"clean": 5.95, "with_it": 5.55}, "d_band_centre_of_the_bonded_atoms_when_clean_eV": -2.18, "largest_move_of_a_slab_atom_Å": 0.11, "wavenumbers_cm-1": "416i 35 54 115 196 227 260 308 548 637 798 868 984 1067 1109 1225 1295 1346 1403 1424 1444 1553 2670 2896 2949 3022 3028", "structure_Å": "C1 0.00 0.00 4.24; H2 -0.68 -0.86 4.24; H3 -0.45 0.81 4.83; H4 0.94 -0.30 4.71; C5 0.25 0.49 2.82; H6 -0.71 0.80 2.34; H7 0.91 1.37 2.80; O8 0.84 -0.57 2.08; H9 -0.36 -1.51 1.50; Pt(s) 1.22 -0.24 0.09; Pt(s) -1.06 -1.94 0.09"}}, "notes": ["In RPBE the reactant lies above the free molecule at this structure, so that method's rates here mean little.", "No barrier was sought between the gas and its adsorbed state."], "run_times": ["a search for a fragment's poses with the learned potential PET-MAD (85 atoms): 684 s on 16 vCPUs (AMD EPYC).", "a search for a step's saddles with the learned potential PET-MAD (85 atoms): 1,356 s on 16 vCPUs (AMD EPYC).", "rev-vdW-DF2 search for a saddle and its ends in our DFT code, with the learned potential PET-MAD choosing the steps, 2 runs (85 atoms): 1,657 to 2,035 s each on 16 vCPUs (Intel Xeon).", "rev-vdW-DF2 relaxation of a slab in our DFT code (76 atoms): 85 s on 16 vCPUs (Intel Xeon).", "rev-vdW-DF2 single point on a slab in our DFT code, with a search for lower electronic states, 3 runs (76 to 85 atoms): 26 to 1,827 s each on 16 vCPUs (AMD EPYC, Intel Xeon).", "r²SCAN+rVV10 single point on a slab in our DFT code, with a search for lower electronic states, 2 runs (76 to 85 atoms): 201 to 313 s each on 16 vCPUs (AMD EPYC, Intel Xeon).", "optB88-vdW single point on a slab in our DFT code, with a search for lower electronic states, 2 runs (76 to 85 atoms): 85 to 106 s each on 16 vCPUs (AMD EPYC).", "RPBE single point on a slab in our DFT code, with a search for lower electronic states, 2 runs (76 to 85 atoms): 88 to 110 s each on 16 vCPUs (AMD EPYC, Intel Xeon).", "searches for saddles and their ends with a learned potential, and not DFT (85 atoms): 18 s on one shared H100.", "rev-vdW-DF2 force constants of an adsorbate by finite differences in our DFT code, 2 runs (85 atoms): 499 to 1,051 s each on 16 vCPUs (AMD EPYC, Intel Xeon)."]}